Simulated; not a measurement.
{"formula": "Ba2HfTiS6", "space_group": "R-3m", "property": "orbital make-up of the electronic states", "method": {"name": "r²SCAN, with Löwdin's projections of the states", "program": "our DFT code", "known_error": "In our tests on 61 crystals, our DFT code and VASP agreed within 0.05 eV on a centre and 1 point on a share nine times in ten, but another choice of orbitals often changes a share by 10 to 60% of itself, and typically moves a centre by 0.1 eV, or by 0.3 for an early metal's d and 0.7 for a metal's p."}, "notes": ["Our DFT code projects the states on free atoms' orbitals, made orthogonal by Löwdin's method, and our own script averages over energy, so counts and shares are approximate.", "A shell's centre is the mean energy of the middle 80% of its filled states, over all its element's atoms, and its marks are the means around their 10% and 90% points. Its count includes its share of the bonds, so a formally empty shell has one too.", "Energies are from the valence-band top, and states are counted down to −17 eV. A shell may have gaps between its marks, so its centre is a mean and needn't be a level. Weight in a distant band can pull a mark far out, and the centre too.", "The shares of the highest filled and the lowest empty state are means over any states that are degenerate with them. Those within 0.3 eV can differ, since a flatter band nearby can outweigh that state.", "The rest of the states lies in shells that aren't named, such as most elements' outer s, or in no orbital, as between the atoms. Most metals' empty p shells aren't projected on, so their neighbours' counts and shares take in part of that weight.", "The empty d shell of Ba is projected on for the shares, and not for the counts.", "The d shell of Ba is wide enough to take in part of the neighbours' states, so its weight in the filled states can be too high.", "These states are calculated without spin–orbit coupling, which would split Ba 5p and Hf 5d."], "caution": "The crystal's structure or ground state is in some doubt; see the notes after the results.", "values": {"filled_shells": {"Ba 5p": {"electrons_per_atom": 6.0, "centre_eV": -12.93, "lower_mark_eV": -13.4, "upper_mark_eV": -12.1}, "Hf 5d": {"electrons_per_atom": 2.8, "centre_eV": null, "lower_mark_eV": null, "upper_mark_eV": -1.7}, "Ti 3d": {"electrons_per_atom": 2.6, "centre_eV": null, "lower_mark_eV": null, "upper_mark_eV": -1.5}, "S 3p": {"electrons_per_atom": 4.9, "centre_eV": -2.48, "lower_mark_eV": -4.2, "upper_mark_eV": -0.7}}, "shares_within_0.3_eV_of_the_valence_band_top_percent": {"S 3p": 96, "Ba 5d": 2, "Ti 3d": 1, "the rest": 1}, "shares_within_0.3_eV_of_the_conduction_band_bottom_percent": {"Ti 3d": 55, "Hf 5d": 21, "S 3p": 16, "Ba 5d": 4, "the rest": 3}, "shares_of_the_highest_filled_state_percent": {"S 3p": 99, "the rest": 1}, "shares_of_the_lowest_empty_state_percent": {"Ti 3d": 59, "Hf 5d": 26, "S 3p": 7, "Ba 5d": 5, "the rest": 3}}, "structure": {"cell": {"a": 6.917, "c": 34.956}, "sites": [["Ba", "6c", 0, 0, 0.1266], ["Ba", "6c", 0, 0, 0.2915], ["Hf", "6c", 0, 0, 0.4128], ["Ti", "3a", 0, 0, 0], ["Ti", "3b", 0, 0, 0.5], ["S", "18h", 0.1625, 0.8375, 0.0399], ["S", "18h", 0.1643, 0.8357, 0.4585]], "relaxed_in": "r²SCAN", "starting_structure": "a calculated one from the Alexandria database"}, "ground_state": {"method": "r²SCAN", "program": "our DFT code", "energy_above_hull_meV_per_atom": 36, "magnetic_order": "none"}, "notes_on_the_results": {"notes": ["Part of Hf 5d lies far down, among the s bands, which pull its lower mark down to −12.2 eV, and can pull its centre too, which comes out at −4.26 eV, so neither is given as a value.", "Part of Ti 3d lies far down, among the s bands, which pull its lower mark down to −7.9 eV, and can pull its centre too, which comes out at −3.23 eV, so neither is given as a value.", "The highest energy at which Ba 5p holds most of the states is −12.62 eV, with no empty range between that and the next filled states.", "The remaining notes are on the crystal's structure and ground state.", "In r²SCAN, a gap as narrow as this crystal's is often half the real one, or less."]}, "run_times": {"this_property": ["Our DFT code, r²SCAN single point with density of states, 2 runs (20 atoms, 5×5×5 k-mesh, 10×10×10 k-mesh for the density of states): 49 to 51 s each on 16 vCPUs (AMD EPYC).", "Of these, the runs added for the analysis of the shells (methods run: r²SCAN) used 13 vCPU-minutes.", "Of these, the runs added for the analysis of the band edges (methods run: r²SCAN) used 14 vCPU-minutes.", "A calculation may also rest on runs that weren't added for it."]}}